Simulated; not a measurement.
{"formula": "Fe(SO4)(OH)", "space_group": "C2/c", "property": "band gap and magnetic moments under pressure", "method": {"name": "r²SCAN+U (U = 2.5 eV on Fe), from cells of slightly less and more volume with the shape and atoms relaxed, at 0 K", "program": "dft", "known_error": "In our tests of r²SCAN on nine mostly stiff crystals without moments, the gap's dE/d ln V was on average 1.0 eV from the measured one and its dE/dP 7 meV per GPa, though a soft crystal's error per GPa can be many times that, and those tests say nothing of a magnet's slopes."}, "notes": ["The remaining notes are on the crystal's structure and ground state.", "In our tests on oxides, the gap in r²SCAN with a U missed measured ones by 0.5 eV on average, and was about as often too wide as too narrow.", "r²SCAN+U can choose the wrong magnetic order, or give one to a crystal that really has none."], "caution": "Some of these results are doubtful; see the notes after them.", "values": {"gap_slope_with_pressure_meV_per_GPa": 9.3, "gap_slope_with_log_volume_eV": -0.66, "least_direct_gap_slope_with_log_volume_eV": -0.7, "log_moment_slope_with_log_volume": 0.04, "hydrostatic_bulk_modulus_GPa": 70.7}, "structure": {"cell": {"a": 7.431, "b": 7.178, "c": 7.372, "beta": 119.78}, "sites": [["Fe", "4a", 0, 0, 0], ["H", "4e", 0, 0.2289, 0.25], ["S", "4e", 0, 0.6166, 0.25], ["O", "4e", 0, 0.0938, 0.25], ["O", "8f", 0.0026, 0.2657, 0.9159], ["O", "8f", 0.1818, 0.4929, 0.3398]], "relaxed_in": "r²SCAN+U (U = 2.5 eV on Fe)", "starting_structure": "a calculated one from the Open Quantum Materials Database"}, "ground_state": {"method": "r²SCAN+U", "program": "dft", "energy_above_hull_meV_per_atom": 0, "band_gap_eV": 2.71, "magnetic_order": "antiferromagnetic"}, "notes_on_the_results": {"notes": ["With 2% less and more volume (steps of 0.02 in ln V), and the shape and atoms relaxed, in the same magnetic order, the pressure changes by +1.51 and −1.32 GPa, which is a bulk modulus of 70.7 GPa. Each 1% of volume changes a by 0.15%, b by 0.56% and c by 0.23%, and the angles too.", "The r²SCAN+U gap changes by +10 meV when squeezed and by −16 meV when stretched, so dE/d ln V is −0.66 eV and dE/dP is 9.3 meV per GPa. The two sides differ, so that slope is rough.", "The least direct gap changes by +11 meV when squeezed and by −17 meV when stretched, so its dE/d ln V is −0.70 eV and its dE/dP is 9.8 meV per GPa.", "The integral of the spin density's size, which is 0.59 μB per atom, changes by −0.08% when squeezed and by +0.07% when stretched, so d ln m/d ln V is 0.04.", "Its elastic constants didn't settle whether the structure is mechanically stable, and these results are for it with its symmetry kept.", "A slope of under 1 eV in the volume is within the method's error, so even its sign is unsure."]}, "run_times": {"this_property": ["r²SCAN+U relaxation in a fixed cell, 9 runs (32 atoms, 120 k-points, spin-polarised): from 22 s (2 steps) to 61 s (6 steps) on 16 vCPUs (AMD EPYC), summing to 6.3 min.", "r²SCAN+U single point with band energies, 3 runs (32 atoms, 120 k-points, bands at 57 k-points, spin-polarised): 37 to 62 s each on 16 vCPUs (AMD EPYC), summing to 2.6 min.", "Together these used 2.4 vCPU-hours."]}}